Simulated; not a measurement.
{"formula": "PbBiPuO6", "space_group": "P-31c", "property": "magnetic ground state among collinear orders", "method": {"name": "r²SCAN+U (U = 1 eV on Pu)", "program": "dft", "known_error": "Our tests don't give its error for the magnetic order of a compound of Np or Pu, and it can choose the wrong order, or give one to a crystal that really has none."}, "notes": ["The moments are spins alone, and a site's is that within a sphere whose radius is about 0.4 of its atom's shortest bond.", "The values with spin–orbit coupling rest on a further run, with no atom moved and the spins started along c. All the others leave it out. A small change in an actinide's spin doesn't show that the coupling matters little.", "The moments on plutonium are the spins alone, without the orbital moment, which opposes the spin and is usually as large or larger. The real moments on plutonium, and their order, may be quite different, or they may vanish.", "With spin–orbit coupling a gap in r²SCAN+U is usually too narrow, so it needn't be nearer the real one than the gap without."], "caution": "Some of these results are doubtful; see the notes after them.", "structure": {"cell": {"a": 5.89, "c": 9.848}, "sites": [["Pb", "2b", 0, 0, 0], ["Bi", "2c", "1/3", "2/3", 0.25], ["Pu", "2d", "2/3", "1/3", 0.25], ["O", "12i", 0.042, 0.3852, 0.6385]], "relaxed_in": "r²SCAN+U (U = 1 eV on Pu)", "starting_structure": "a calculated one from the Alexandria database"}, "values": {"magnetic_order": "antiferromagnetic", "kind_of_order_is_decided_in_this_method": true, "net_moment_μB_per_formula_unit": 0.0, "site_moments_μB": {"Pu": [1.32, -1.32], "O": [0.08, -0.08]}, "with_spin_orbit": {"sizes_of_spin_moments_μB": {"Pu": 1.18}}, "without_it_on_the_same_k_points": {"sizes_of_spin_moments_μB": {"Pu": 1.32}}, "list_of_orders": [{"order": "the ground state's order (spins opposed in 2/3 of the Pu–Pu pairs at 5.89 Å and 1/3 at 5.98 Å)", "energy_meV_per_magnetic_atom": -2.6}, {"order": "spins opposed in 2/3 of the Pu–Pu pairs at 5.89 Å and half at 5.98 Å", "energy_meV_per_magnetic_atom": -2.0}, {"order": "spins opposed in none of the Pu–Pu pairs at 5.89 Å and all at 5.98 Å", "energy_meV_per_magnetic_atom": -1.4}, {"order": "spins opposed in 2/3 of the Pu–Pu pairs at 5.89 Å and 2/3 at 5.98 Å", "energy_meV_per_magnetic_atom": -1.4}, {"order": "parallel spins", "energy_meV_per_magnetic_atom": 0}]}, "ground_state": {"method": "r²SCAN+U", "program": "dft", "energy_above_hull_meV_per_atom": 178}, "notes_on_the_results": {"notes": ["By their coarse meshes of k-points, the list's energies can be several meV off.", "Spins are opposed in 2/3 of the Pu–Pu pairs at 5.89 Å and in 1/3 at 5.98 Å. The spins form (100) layers 1.7 to 3.4 Å apart, two up and two down.", "This is the lowest state found from seven collinear starts. The list's distances and energies, per Pu, are from rougher runs with fewer k-points, on the structure relaxed from parallel spins. With the full k-points, and relaxed only where that promised a gain, this state lies 2.6 meV per Pu below parallel spins. Relaxing this order promised next to no gain, so its structure is the one to which the parallel start relaxed. The list leaves out further states, from −0.8 up.", "The electrons with a U may settle in several states, and this is the lowest that a search found in this cell.", "The ground state's band edges weren't searched for again with spin–orbit coupling, so its gap with that may be too wide."]}}